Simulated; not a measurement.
{"formula": "Cu2CdGeS4", "space_group": "Pmn2_1", "property": "the gap in a hybrid made for molecules, with unscreened exchange at long range", "method": {"name": "a long-range corrected hybrid, starting from the crystal as relaxed in r²SCAN", "program": "dft", "settings": {"hybrid": "LC-wPBE"}, "run_in": "LC-ωPBE", "as_run": ["The DFT code calculated the crystal as relaxed in r²SCAN, with no atom moved, in LC-ωPBE, which has no exact exchange at short range and 100% at long range, on PBE."], "in_general": "CAM-B3LYP (Yanai et al., 2004) and LC-ωPBE (Vydrov and Scuseria, 2006) lack a crystal's screening. Spin–orbit coupling and zero-point motion are left out. Allowing for those, in our tests CAM-B3LYP's gaps were 1 to 3 eV too wide in semiconductors and main-group oxides, and LC-ωPBE's 4 to 5, reaching 5 and 7 with partly filled d shells. CAM-B3LYP was within about 1 eV in alkali halides and alkaline-earth fluorides. The DFT code gives the levels and the moments. Our own scripts find the band edges, taking levels between the k-mesh's points from a like hybrid of shorter range."}, "notes": ["The DFT code calculated the crystal as relaxed in r²SCAN, with no atom moved, in LC-ωPBE, which has no exact exchange at short range and 100% at long range, on PBE."], "values": {"band_gap_by_LC-ωPBE_in_eV": 6.49}, "structure": {"cell": {"a": 7.698, "b": 6.536, "c": 6.293}, "sites": [["Cu", "4b", 0.2494, 0.172, 0], ["Cd", "2a", 0, 0.3423, 0.498], ["Ge", "2a", 0, 0.6776, 0.9958], ["S", "2a", 0, 0.3451, 0.9027], ["S", "2a", 0, 0.7047, 0.3523], ["S", "4b", 0.2304, 0.8449, 0.863]], "relaxed_in": "r²SCAN", "starting_structure": "a measured one from the Crystallography Open Database"}, "notes_on_the_results": {"notes": ["Band gap (LC-ωPBE): 6.49 eV, direct, at Γ. r²SCAN's own gap is 0.81 eV, and direct."]}, "run_times": {"this_calculation": ["LC-ωPBE single point (16 atoms, 54 k-points): 3.8 min on 16 vCPUs (Intel Xeon).", "The DFT code, double-range-separated hybrid single point with band energies (16 atoms, 54 k-points, bands at 3 k-points): 8.0 min on 16 vCPUs (Intel Xeon).", "Together these used 3.2 vCPU-hours."]}}